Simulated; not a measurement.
{"formula": "CsTlPb", "space_group": "Cm", "property": "relaxed structure and formation energy", "method": {"name": "r²SCAN", "program": "our DFT code", "known_error": "On alloys and other crystals with few anions or none in our tests, it missed measured formation enthalpies by 0.05 eV per atom and volumes by 1.5% on average. Its competing phases and elements may have used any of our builds. Put on one zero, their energies agreed within 0.13 meV per atom in nine of ten, but about one magnetic run in fifty ended in another state."}, "notes": ["A learned potential took the relaxation's first steps, and DFT finished it. No distortion of lower symmetry was looked for, except any that an order of spins or orbitals brings, so the crystal may be unstable against one.", "The values with spin–orbit coupling rest on a further run, with no atom moved. All the others leave it out. In our tests on six compounds, our DFT code and VASP differed by 0.01 eV per atom on average in the coupling's effect on the formation energy.", "The hull is built from a list of measured and predicted phases of these elements, in the same method. Most of those were relaxed by a learned potential and then loosely by DFT, which in a few left the potential's cell as it was.", "Without spin–orbit coupling, which lowers free atoms of Tl, Pb, Bi and Po, the cohesive energy is too high.", "The states at the Fermi level are averaged over about 0.1 eV.", "A label such as Cs1 counts that element's sites, in the structure's order.", "The formation energy is relative to bcc Cs, hcp Tl and fcc Pb.", "Our list of phases has no other structure of this formula, so none was compared."], "structure": {"cell": {"a": 16.457, "b": 4.541, "c": 8.268, "beta": 119.56}, "sites": [["Cs", "2a", 0, 0, 0], ["Cs", "2a", 0.3255, 0, 0.3249], ["Tl", "2a", 0.0468, 0, 0.5471], ["Tl", "2a", 0.6624, 0, 0.4569], ["Pb", "2a", 0.2725, 0, 0.7727], ["Pb", "2a", 0.6667, 0, 0.8589]], "relaxed_in": "r²SCAN", "before_relaxation": {"source": "a calculated one from the Open Quantum Materials Database", "space_group": "Cm", "cell": {"a": 16.515, "b": 4.575, "c": 8.238, "beta": 119.31}, "sites": [["Cs", "2a", 0, 0, 0], ["Cs", "2a", 0.3283, 0, 0.3274], ["Tl", "2a", 0.0474, 0, 0.5508], ["Tl", "2a", 0.6645, 0, 0.4551], ["Pb", "2a", 0.2748, 0, 0.7744], ["Pb", "2a", 0.6686, 0, 0.8641]]}}, "values": {"formation_energy_eV_per_atom": -0.262, "energy_above_hull_meV_per_atom": 10, "cohesive_energy_eV_per_atom": 2.12, "band_gap_eV": 0.0, "states_at_fermi_level_per_eV_per_atom": 0.39, "unenhanced_sommerfeld_coefficient_mJ_per_K2_per_mol_of_atoms": 0.91, "density_g_per_cm3": 6.73, "volume_Å3_per_atom": 44.79, "magnetic_order": "none", "formation_energy_with_spin_orbit_eV_per_atom": -0.31, "band_gap_with_spin_orbit_eV": 0.0, "states_at_fermi_level_with_spin_orbit_per_eV_per_atom": 0.41, "dimensions_of_bonding": 3, "is_polar": true, "nearest_neighbours_Å": {"Pb–Pb": 3.15, "Tl–Pb": 3.23, "Cs–Tl": 3.9, "Cs–Pb": 3.97}, "neighbours": {"Cs1": "4 Pb (2 at 3.97 and 2 at 4.15 Å), 4 Tl (2 at 4.07, 1 at 4.18 and 1 at 4.20 Å) and 3 Cs (2 at 4.54 and 1 at 4.66 Å)", "Cs2": "4 Tl (2 at 3.90 and 2 at 4.05 Å), 4 Pb (2 at 4.11 and 2 at 4.20 Å) and 3 Cs (2 at 4.54 and 1 at 4.66 Å)", "Tl1": "3 Pb (1 at 3.23 and 2 at 3.27 Å), 2 Tl at 3.28 Å and 4 Cs (2 at 3.90, 1 at 4.18 and 1 at 4.20 Å)", "Tl2": "3 Pb (2 at 3.25 and 1 at 3.29 Å), 2 Tl at 3.28 Å and 4 Cs (2 at 4.05 and 2 at 4.07 Å)", "Pb1": "2 Pb at 3.15 Å, 3 Tl (1 at 3.23 and 2 at 3.25 Å) and 4 Cs (2 at 3.97 and 2 at 4.20 Å)", "Pb2": "2 Pb at 3.15 Å, 3 Tl (2 at 3.27 and 1 at 3.29 Å) and 4 Cs (2 at 4.11 and 2 at 4.15 Å)"}, "lowest_mixture_of_other_formulas": [{"formula": "CsPb", "space_group": "I4_1/acd", "share_of_atoms": 0.558, "formation_energy_eV_per_atom": -0.406, "structure_is_by_analogy": true}, {"formula": "CsTl11", "space_group": "I4_1/amd", "share_of_atoms": 0.364, "formation_energy_eV_per_atom": -0.056, "structure_is_from": "our own calculations"}, {"formula": "Cs4Pb9", "space_group": "P2_1/c", "share_of_atoms": 0.079, "formation_energy_eV_per_atom": -0.332, "structure_is_from": "the Materials Project"}], "energy_above_that_mixture_meV_per_atom": 10}, "notes_on_the_results": {"notes": ["The relaxed crystal is itself among the listed phases, one from OQMD.", "No moments survive from a start with parallel spins."]}, "run_times": {"relaxation_and_ground_state": ["The learned potential PET-MAD, first guess at the structure, which DFT may not use (6 atoms): 17 s on 4 vCPUs (AMD EPYC).", "Our DFT code, r²SCAN single point, 3 runs (6 atoms): from 19 s (135 k-points, light settings) to 35 s (135 k-points, spin-polarised, light settings) on 4 vCPUs (Intel Xeon), summing to 84 s.", "Our DFT code, r²SCAN relaxation, 2 runs (6 atoms): 12 s (144 k-points, 6 steps) and 22 s (384 k-points, 4 steps) on 16 vCPUs (AMD EPYC).", "Our DFT code, r²SCAN single point with band energies (6 atoms, 200 k-points, bands at 241 k-points): 14 s on 16 vCPUs (AMD EPYC).", "Our DFT code, r²SCAN single point with density of states (6 atoms, 80 k-points, 640-point k-mesh for the density of states): 10 s on 16 vCPUs (AMD EPYC).", "Our DFT code, r²SCAN+SOC single point with density of states (6 atoms, 80 k-points, 640-point k-mesh for the density of states): 37 s on 16 vCPUs (AMD EPYC).", "Together these used 32 vCPU-minutes."]}}